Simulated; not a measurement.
{"formula": "CaCo2In3", "space_group": "Cmcm", "property": "electric field gradients and quadrupole couplings", "method": {"name": "r²SCAN", "program": "dft", "known_error": "In our tests on 74 crystals, none a known magnet or with a U, 83 quadrupole couplings lay typically 10% from the measured ones, but small ones can be far off, and in four salts with nearly degenerate d orbitals Fe's Mössbauer splittings were mostly 1.6 to 3 times too large."}, "notes": ["The gradients are for atoms at rest. Vzz is the tensor's principal value of largest size. A coupling is the size of eQVzz/h, for the isotope's tabulated quadrupole moment Q (Stone, IAEA, INDC(NDS)-0833, 2021). A site's number counts its element's sites in the structure's order.", "Spin–orbit coupling is left out, which can move the gradients at and beside In. In our tests it moved some heavy elements' by next to nothing, and Bi's in Bi₂Se₃ by over half.", "The gradients are those of the magnetic state, whose order, uneven filling of the orbitals or slight distortion can give a site a gradient or an asymmetry that the structure's symmetry forbids. Where it makes a site's atoms differ, the largest is given. An NQR line leaves out the hyperfine field of that order, which would split it.", "The remaining notes are on the crystal's structure and ground state.", "r²SCAN puts the magnetic metals Cr, Fe and Co too low in energy beside many of their compounds, so one that has been made can seem unstable, most of all where that element is among its competing phases.", "r²SCAN can give a metal moments that are too large, or that the real one lacks, and can choose the wrong order."], "caution": "Some of these results are doubtful; see the notes after them.", "structure": {"cell": {"a": 9.893, "b": 9.009, "c": 5.43}, "sites": [["Ca", "4c", 0, 0.1144, 0.25], ["Co", "8e", 0.2643, 0, 0], ["In", "4c", 0, 0.4691, 0.25], ["In", "8g", 0.1773, 0.7632, 0.25]], "relaxed_in": "r²SCAN", "starting_structure": "a guess, made by putting other elements into a known structure and scaling its cell"}, "values": {"sites": {"Ca": {"Vzz_1e21_V_per_m2": -3.67, "asymmetry": 0.23, "isotope": "43Ca", "quadrupole_coupling_size_MHz": 3.62, "highest_NQR_line_MHz": 0.771}, "Co": {"Vzz_1e21_V_per_m2": 1.31, "asymmetry": 0.4, "isotope": "59Co", "quadrupole_coupling_size_MHz": 13.3, "highest_NQR_line_MHz": 2.81}, "In1": {"Vzz_1e21_V_per_m2": 20.1, "asymmetry": 0.51, "Vzz_axis": "along b", "isotope": "115In", "quadrupole_coupling_size_MHz": 375, "highest_NQR_line_MHz": 61.1}, "In2": {"Vzz_1e21_V_per_m2": -17.0, "asymmetry": 0.66, "Vzz_axis": "at 41° to its shortest bond (to Co)", "isotope": "115In", "quadrupole_coupling_size_MHz": 318, "highest_NQR_line_MHz": 51.1}}}, "ground_state": {"method": "r²SCAN", "program": "dft", "energy_above_hull_meV_per_atom": 210, "magnetic_order": "ferromagnetic"}, "notes_on_the_results": {"notes": ["By Löwdin's projections, In1's p orbital along the axis of Vzz holds 0.61 electrons, and the two across it 0.83 each on average; In2's p orbital along the axis of Vzz holds 0.97 electrons, and the two across it 0.70 each on average. These counts move charge from anions to cations, so they compare only between sites with like neighbours, and to about 0.03 electron. In our tests such counts followed large changes of a gradient, but not always those of about 10%.", "At Ca and Co, a coarser mesh of k-points may change the gradient by up to a quarter, or by 0.04 × 10²¹ V/m² where it is small.", "The remaining notes are on the crystal's structure and ground state.", "The crystal's relaxation moved far from the starting structure."]}, "run_times": {"this_property": ["r²SCAN single point with electric field gradients, 2 runs (12 atoms, spin-polarised): 46 s (360 k-points) and 1.8 min (800 k-points) on 16 vCPUs.", "r²SCAN single point (12 atoms, 360 k-points, spin-polarised): 71 s on 16 vCPUs (AMD EPYC).", "Together these used 60 vCPU-minutes."]}}